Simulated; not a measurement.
{"formula": "ZrPt3", "space_group": "Pm-3m", "property": "phonon-limited electrical resistivity", "method": {"name": "Harmonic phonons and their coupling to the electrons by linear response in PBEsol, with spin–orbit coupling, and then the Boltzmann equation, whose result our own script scales to the converged plasma energy", "program": "dft", "known_error": "In our tests on 16 heavy metals it gave 0.6 to 1.3 times the measured resistivities, and typically 0.85 times."}, "notes": ["The mesh of phonons stands for a supercell 12 Å wide. The electrons' smearing of 0.4 eV, with which the phonons were calculated, can hide a weak charge-density wave. For the sums over the Fermi surface, the phonons and their coupling were interpolated onto a much denser mesh.", "The wire is a square one along an edge of the cubic cell, whose walls scatter every electron diffusely. Wires in other directions may differ: in our two tests on cubic metals, they gave up to 7% more in NiAl, and about twice as much in ReO₃.", "In our tests on 19 superconductors, which were without spin–orbit coupling, λ in PBEsol missed the value inferred from experiment by a factor of 1.4 on average.", "It's in PBEsol since we don't run r²SCAN's linear response with spin–orbit coupling.", "The remaining notes are on the crystal's structure and ground state.", "A real form can lie above another if it is made at high pressure or temperature. DFT can also misrank two forms, as r²SCAN puts rutile above anatase, and hcp Co above bcc."], "caution": "Some of these results are doubtful; see the notes after them.", "structure": {"cell": {"a": 4.022}, "sites": [["Zr", "1a", 0, 0, 0], ["Pt", "3c", 0, 0.5, 0.5]], "relaxed_in": "r²SCAN", "starting_structure": "a measured one from the Crystallography Open Database"}, "values": {"resistivity_300K_microohm_cm": 12, "resistivity_rise_300K_percent_per_K": 0.36, "resistivity_77K_microohm_cm": 2.0, "resistivity_of_8nm_wire_along_best_of_three_axes_300K_microohm_cm": 45, "current_weighted_mean_free_path_300K_nm": 92, "drude_lifetime_300K_fs": 89, "electronic_thermal_conductivity_by_wiedemann_franz_300K_W_per_m_K": 62, "plasma_energy_eV": 2.2, "root_mean_square_fermi_speed_1e6_m_per_s": 0.5, "states_of_both_spins_at_fermi_level_per_eV_per_atom": 0.12, "electron_phonon_coupling_lambda": 0.06, "transport_electron_phonon_coupling": 0.05, "phonon_energy_below_which_half_of_the_transport_coupling_lies_meV": 15, "phonon_energy_below_which_half_of_the_resistivity_at_77K_lies_meV": 13}, "ground_state": {"method": "r²SCAN", "program": "dft", "energy_above_hull_meV_per_atom": 14, "magnetic_order": "none"}, "notes_on_the_results": {"notes": ["The values aren't for the structure given, but for the one to which it relaxes again in PBEsol without spin–orbit coupling, where its volume is 1.9% smaller.", "In μΩ cm, the resistivity is 1207 times the transport coupling, λ_tr, over the square of the plasma energy in eV, times 0.96 for how fully 300 K excites the phonons, and times 0.91 for the rest: the current favours the states that scatter least, and the bands change within kT of the Fermi level. The rise with temperature and the value at 77 K are by Ziman's formula, which at 77 K lay 10 to 80% above the full Boltzmann equation in our tests.", "The mean free path isn't scaled to the converged plasma energy, and its convergence with the mesh for the Fermi surface wasn't checked. With an eighth of the points on the mesh for the Fermi surface, the resistivity comes out 2% higher, and the wire's differs by 1%. The full mesh's density of states is within 3% of the converged one. The phonons' own mesh wasn't refined. The phonons were calculated directly at none of the wavevectors that would double the primitive cell, so an instability there could be missed.", "The remaining notes are on the crystal's structure and ground state.", "The crystal lies 14 meV per atom above another structure of this formula, one from the Materials Project in space group P6_3/mmc."]}, "run_times": {"this_property": ["PBEsol single point (4 atoms, 128 k-points): 2 s on 4 vCPUs (AMD EPYC).", "PBEsol relaxation, 2 runs (4 atoms): 4 s (9×9×9 k-mesh, 5 steps) and 7 s (3,456 k-points, 4 steps) on 4 vCPUs (AMD EPYC).", "PBEsol+SOC DFPT electron–phonon coupling with its ground state, Boltzmann resistivity and Eliashberg equations (4 atoms, 9×9×9 k-mesh, 3×3×3 q-mesh, 24×24×24 fine k- and q-mesh): 8.0 min on 60 vCPUs (AMD EPYC).", "Together these used 8.0 vCPU-hours."]}}